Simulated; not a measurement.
{"formula": "NiCmO3", "space_group": "Pnma", "property": "plasma frequency and Fermi velocity", "method": {"name": "r²SCAN+U (U = 2.4 eV on Ni)", "program": "The DFT code and BoltzTraP2 26.3.1", "known_error": "In our tests on 28 metals, its plasma frequencies missed the measured ones by 13% in the median and were mostly too high, most of all in the magnets Fe and FeSn, at 1.7 and 2.6 times the measured."}, "notes": ["BoltzTraP2 interpolated the bands from 7446 irreducible k-points. The sums over the Fermi surface are at 300 K, without spin–orbit coupling. The plasma frequency is Drude's, unscreened. All electrons are taken to have one mean free path λ, which isn't calculated. Correlations that make electrons heavier are left out.", "In reality an actinide's 5f bands are much changed by spin–orbit coupling and by correlation, which are left out, so these figures are only a rough guide wherever those bands reach the Fermi level.", "These figures depend on the U, and this method can leave a real Mott insulator metallic.", "These are the figures of the magnetic order that is given, and can change much with that order.", "The remaining notes are on the crystal's structure and ground state.", "Nearly all the compounds of Cm from which the hull is built are copies of like elements' compounds, so a missing competing phase is likelier than usual.", "r²SCAN+U can choose the wrong magnetic order, or give one to a crystal that really has none."], "caution": "The crystal's structure or ground state is in some doubt; see the notes after the results.", "values": {"plasma_frequency_eV": 1.87, "rms_fermi_velocity_1e5_m_per_s": 2.51, "resistivity_times_mean_free_path_1e-16_ohm_m2": 39.7, "lowest_plasma_frequency_eV": 1.79, "highest_plasma_frequency_eV": 2.01, "resistivity_times_mean_free_path_along_best_axis_1e-16_ohm_m2": 37.1, "resistivity_times_mean_free_path_along_worst_axis_1e-16_ohm_m2": 44.3, "spin_polarisation_of_current_percent": 100}, "structure": {"cell": {"a": 5.507, "b": 7.599, "c": 5.343}, "sites": [["Ni", "4a", 0, 0, 0], ["Cm", "4c", 0.0574, 0.25, 0.4863], ["O", "4c", 0.4803, 0.25, 0.588], ["O", "8d", 0.2056, 0.5463, 0.7053]], "relaxed_in": "r²SCAN+U (U = 2.4 eV on Ni)", "starting_structure": "a guess, made by putting other elements into another crystal's structure, with its cell estimated from like compounds, by learned potentials and a fit to DFT's volumes"}, "ground_state": {"method": "r²SCAN+U", "program": "dft", "energy_above_hull_meV_per_atom": 15, "magnetic_order": "ferromagnetic"}, "notes_on_the_results": {"notes": ["The plasma frequency is 2.01 eV along a, 1.81 along b and 1.79 along c, with a root mean square of 1.87.", "The resistivity times λ is 37.1 × 10⁻¹⁶ Ω m² along b, 38.3 along a and 44.3 along c, with a harmonic mean of 39.7.", "The mean plasma frequency is 1.87 eV for the majority spin and 0.00 eV for the minority spin, which add in squares. In these sums the two spins have 0.24 and 0.00 states per eV and atom. With one relaxation time, the current's spin polarisation is 100%, in favour of the majority spin.", "The remaining notes are on the crystal's structure and ground state.", "The crystal comes out as a metal with its U, which suits insulators: a U favours moments, and an order of charges or orbitals that would open a gap can be missed.", "Spin–orbit coupling takes the ground state's density of states at the Fermi level from 0.25 to 0.43 per eV per atom."]}, "run_times": {"this_property": ["r²SCAN+U single point with band energies, 52 runs (20 atoms, 392 k-points, spin-polarised): from 57 s (bands at 160 k-points) to 5.1 min (bands at 297 k-points) on 16 vCPUs, summing to 2.6 h.", "BoltzTraP2, band interpolation and Boltzmann transport, 5 runs (20 atoms, 12 bands): from 2 s (72 irreducible k-points) to 43 s (2,700 irreducible k-points) on 4 vCPUs (AMD EPYC), summing to 59 s.", "BoltzTraP2, band interpolation and Boltzmann transport (20 atoms, 12 bands, 7,446 irreducible k-points): 2.7 min on 32 vCPUs (AMD EPYC).", "Together these used 43 vCPU-hours."]}}